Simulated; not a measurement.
{"formula": "Sr2CaAsCl3", "space_group": "P4/mmm", "property": "orbital make-up of the electronic states", "method": {"name": "r²SCAN+rVV10, with Löwdin's projections of the states", "program": "our DFT code", "known_error": "In our tests on 61 crystals, our DFT code and VASP agreed within 0.05 eV on a centre and 1 point on a share nine times in ten, but another choice of orbitals often changes a share by 10 to 60% of itself, and typically moves a centre by 0.1 eV, or by 0.3 for an early metal's d and 0.7 for a metal's p."}, "notes": ["Our DFT code projects the states on free atoms' orbitals, made orthogonal by Löwdin's method, and our own script averages over energy, so counts and shares are approximate.", "A shell's centre is the mean energy of the middle 80% of its filled states, over all its element's atoms, and its marks are the means around their 10% and 90% points. Its count includes its share of the bonds, so a formally empty shell has one too.", "Energies are from the valence-band top, and states are counted down to −17 eV. A shell may have gaps between its marks, so its centre is a mean and needn't be a level. Weight in a distant band can pull a mark far out, and the centre too.", "The shares of the highest filled and the lowest empty state are means over any states that are degenerate with them. Those within 0.3 eV can differ, since a flatter band nearby can outweigh that state.", "The rest of the states lies in shells that aren't named, such as most elements' outer s, or in no orbital, as between the atoms. Most metals' empty p shells aren't projected on, so their neighbours' counts and shares take in part of that weight.", "The empty d shells of Sr and Ca are projected on for the shares, and not for the counts.", "The d shells of Sr and Ca are wide enough to take in part of the neighbours' states, so their weight in the filled states can be too high.", "The remaining notes are on the crystal's structure and ground state.", "The gap in r²SCAN+rVV10 is typically 20 to 30% too narrow, by our tests."], "structure": {"cell": {"a": 6.006, "c": 5.851}, "sites": [["Sr", "2e", 0, 0.5, 0.5], ["Ca", "1a", 0, 0, 0], ["As", "1b", 0, 0, 0.5], ["Cl", "1d", 0.5, 0.5, 0.5], ["Cl", "2f", 0, 0.5, 0]], "relaxed_in": "r²SCAN+rVV10", "starting_structure": "a calculated one from the Open Quantum Materials Database"}, "values": {"filled_shells": {"As 4s": {"electrons_per_atom": 1.7, "centre_eV": -9.18, "lower_mark_eV": -9.4, "upper_mark_eV": -9.0}, "As 4p": {"electrons_per_atom": 5.1, "centre_eV": -1.06, "lower_mark_eV": -1.5, "upper_mark_eV": -0.5}, "Cl 3p": {"electrons_per_atom": 5.8, "centre_eV": -4.45, "lower_mark_eV": -5.0, "upper_mark_eV": -3.7}}, "shares_within_0.3_eV_of_the_valence_band_top_percent": {"As 4p": 84, "Sr 4d": 5, "Ca 3d": 3, "Cl 3p": 2, "the rest": 5}, "shares_within_0.3_eV_of_the_conduction_band_bottom_percent": {"Sr 4d": 58, "Ca 3d": 36, "As 4p": 1, "Cl 3p": 1, "the rest": 4}, "shares_of_the_highest_filled_state_percent": {"As 4p": 93, "Cl 3p": 3, "the rest": 4}, "shares_of_the_lowest_empty_state_percent": {"Sr 4d": 63, "Ca 3d": 34, "the rest": 3}}, "ground_state": {"method": "r²SCAN+rVV10", "program": "our DFT code", "energy_above_hull_meV_per_atom": 36, "magnetic_order": "none"}, "run_times": {"this_property": ["Our DFT code, r²SCAN+rVV10 single point with density of states, 2 runs (7 atoms, 80 k-points, 810-point k-mesh for the density of states): 10 s each on 16 vCPUs (Intel Xeon).", "Of these, the runs added for the analysis of the shells (methods run: r²SCAN+rVV10) used 2.7 vCPU-minutes.", "Of these, the runs added for the analysis of the band edges (methods run: r²SCAN+rVV10) used 2.7 vCPU-minutes.", "A calculation may also rest on runs that weren't added for it."]}}